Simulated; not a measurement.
{"material": "amorphous Ta₀.₇Al₀.₃O₂.₂ on 4H-SiC", "family": "amorphous insulators on GaN and silicon carbide", "design": {"channel": "4H-SiC", "host": "Ta", "guest": "Al", "share": 0.3, "nitrogen": 0}, "what": "one cell of amorphous Ta₀.₇Al₀.₃O₂.₂", "formula": "Al9Ta21O66", "method": "Quenched from the melt with the learned potential PET-MAD, which also gave the vibrations, and relaxed with its cell in r²SCAN (our DFT code). The gap with vibrations is from one snapshot, so its difference from the gap at rest is noisy. A gap is at Γ. It passes over one filled level for every 20 anions, and up to as many empty ones that are spread over fewer than ten atoms. The optical permittivity is from r²SCAN in VASP.", "check_against_measurements": {"summary": "Barriers for holes were compared with 18 photoemission values from three groups, mostly of simple oxides on GaN. A change of insulator within one group's values was 0.63 eV off, against 1.03 eV for predicting no change, but among the metal oxides alone it was hardly better than predicting no change. Barriers for electrons failed the same check (1.6 eV off, no better than no change), and oxynitrides, the interface's own dipole and the other properties are unchecked.", "properties": {"barrier for holes": {"bar": "missed, with an error in a change of 0.63 eV, where 0.5 was allowed and predicting no change gives 1.03", "least_change_taken_as_resolved": "0.65 eV"}}, "failed": {"barrier for electrons": "an error in a change of 1.63 eV, against a bar of 0.50 and 1.60 for predicting no change"}}, "known_limit": "Against 12 measured cases on GaN and SiC, ten of this method's conduction edges were within about 0.8 eV, as often high as low. MgO's was about 3 eV too low, and that of an oxide of Al and Ti 1.5 eV too high. So a change in the barrier for electrons between insulators was no better than predicting none.", "caveats": ["By our own rule, a cell is partly crystallised if its cations' strongest Bragg peak is over half a perfect crystal's. Glassy ones have 0.15 to 0.4 of it, and some lie between.", "The hybrid's gaps of these glasses can miss those of real films by about 2 eV either way. Silica's is 9.9 eV against a measured 8.9 (Afanas'ev and Stesmans, 2000), and MgO's barriers on GaN are 2.3 eV for holes and 0.1 for electrons, against a measured 1.2 and 2.8 (Supardan and colleagues, 2019)."], "quench_ps": 14.4, "partly_crystallised": false, "density_g_cm3": 6.211, "optical_permittivity_zz": 3.454, "gap_ev": {"r2scan": 3.989, "hse06": 5.06, "dielectric_dependent_pbe0": 6.199, "dielectric_dependent_pbe0_with_vibrations": 6.09}, "cations": {"Al": {"anions_around": 4.556, "median_bond_angstrom": 1.814}, "Ta": {"anions_around": 6.0, "median_bond_angstrom": 1.996}}, "largest_force_left_ev_angstrom": 0.059, "structure_from_learned_potential": {"lattice_angstrom": [[11.335, 0.0, 0.0], [0.0, 11.335, 0.0], [0.0, 0.0, 11.335]], "sites_fractional": [["O", 0.3226, 0.3097, 0.546], ["O", 0.0067, 0.4484, 0.9003], ["Al", 0.5573, 0.8337, 0.3481], ["Al", 0.9084, 0.9157, 0.9793], ["O", 0.2224, 0.8414, 0.5362], ["O", 0.6851, 0.077, 0.1972], ["O", 0.306, 0.1019, 0.4359], ["O", 0.8508, 0.2237, 0.8353], ["Ta", 0.667, 0.1756, 0.6047], ["Al", 0.8476, 0.6945, 0.4024], ["O", 0.1344, 0.1062, 0.5693], ["Ta", 0.2509, 0.8012, 0.3793], ["O", 0.8774, 0.4146, 0.3454], ["Al", 0.2326, 0.5091, 0.3279], ["O", 0.3459, 0.807, 0.9103], ["O", 0.8651, 0.7314, 0.7362], ["Ta", 0.1473, 0.4932, 0.8214], ["O", 0.6528, 0.9671, 0.9426], ["O", 0.1869, 0.3559, 0.7325], ["O", 0.9493, 0.0104, 0.4376], ["Ta", 0.7541, 0.0773, 0.8636], ["O", 0.2021, 0.653, 0.8745], ["O", 0.6223, 0.443, 0.4178], ["Ta", 0.8935, 0.5886, 0.6611], ["Ta", 0.1896, 0.7928, 0.9999], ["O", 0.8583, 0.9407, 0.8332], ["Al", 0.3903, 0.9822, 0.0938], ["O", 0.4035, 0.8115, 0.3219], ["O", 0.8117, 0.8307, 0.0704], ["O", 0.814, 0.8094, 0.5068], ["O", 0.1503, 0.2183, 0.2976], ["O", 0.554, 0.9831, 0.3925], ["Al", 0.7331, 0.4596, 0.3137], ["Ta", 0.4516, 0.1108, 0.3625], ["Ta", 0.5782, 0.7153, 0.6335], ["O", 0.9, 0.1999, 0.2587], ["O", 0.7467, 0.6142, 0.305], ["Ta", 0.0895, 0.9604, 0.5101], ["O", 0.8809, 0.5996, 0.1005], ["O", 0.5056, 0.3729, 0.8231], ["Ta", 0.0177, 0.3464, 0.3061], ["Ta", 0.8591, 0.3716, 0.9066], ["Ta", 0.3835, 0.6672, 0.8327], ["Ta", 0.6726, 0.9359, 0.109], ["O", 0.428, 0.0759, 0.9749], ["O", 0.6089, 0.1416, 0.7827], ["O", 0.9367, 0.7271, 0.2783], ["O", 0.2601, 0.9015, 0.0993], ["O", 0.3742, 0.2103, 0.7905], ["O", 0.1402, 0.9173, 0.3448], ["O", 0.6964, 0.5861, 0.6352], ["O", 0.3707, 0.5113, 0.4103], ["O", 0.8356, 0.4563, 0.7436], ["O", 0.8467, 0.0578, 0.0224], ["Ta", 0.4725, 0.3958, 0.454], ["Al", 0.0118, 0.6201, 0.1796], ["O", 0.1869, 0.6551, 0.3499], ["O", 0.2301, 0.4193, 0.9617], ["Ta", 0.3624, 0.4457, 0.0496], ["O", 0.6807, 0.8164, 0.2428], ["O", 0.1344, 0.6848, 0.107], ["O", 0.0058, 0.253, 0.4603], ["O", 0.5164, 0.895, 0.1141], ["O", 0.0772, 0.4838, 0.2285], ["O", 0.6694, 0.2005, 0.9886], ["O", 0.0526, 0.5643, 0.6998], ["O", 0.7608, 0.1762, 0.4716], ["O", 0.6977, 0.3437, 0.2087], ["O", 0.705, 0.4401, 0.9102], ["O", 0.6855, 0.3273, 0.6573], ["O", 0.8844, 0.3147, 0.0597], ["O", 0.5718, 0.7409, 0.4737], ["O", 0.0535, 0.8736, 0.9618], ["O", 0.0014, 0.8955, 0.635], ["O", 0.551, 0.6104, 0.7929], ["Ta", 0.3576, 0.3533, 0.7089], ["Ta", 0.6386, 0.4624, 0.7534], ["O", 0.9092, 0.5933, 0.5007], ["O", 0.3211, 0.5188, 0.7601], ["O", 0.4605, 0.2781, 0.3338], ["Ta", 0.7689, 0.2169, 0.1403], ["O", 0.1525, 0.4023, 0.4156], ["Ta", 0.5003, 0.2039, 0.9117], ["Ta", 0.1873, 0.2286, 0.4581], ["O", 0.5236, 0.1839, 0.5309], ["Al", 0.8967, 0.1493, 0.4092], ["O", 0.3115, 0.4729, 0.1979], ["O", 0.4227, 0.5838, 0.9836], ["O", 0.4911, 0.4376, 0.6222], ["O", 0.4544, 0.3082, 0.0404], ["Al", 0.8035, 0.7081, 0.181], ["O", 0.6605, 0.8399, 0.6907], ["O", 0.7701, 0.046, 0.6722], ["O", 0.4002, 0.0762, 0.2145], ["Ta", 0.8336, 0.8804, 0.6557], ["O", 0.4184, 0.7414, 0.6831]]}, "structure_after_r2scan": {"lattice_angstrom": [[11.287, -0.048, -0.3], [-0.048, 11.131, -0.837], [-0.3, -0.837, 10.922]], "sites_fractional": [["O", 0.3268, 0.3041, 0.5295], ["O", 0.0221, 0.4527, 0.9175], ["Al", 0.6014, 0.8438, 0.4019], ["Al", 0.8708, 0.9227, 0.9833], ["O", 0.2377, 0.8758, 0.5063], ["O", 0.7016, 0.0669, 0.1974], ["O", 0.3109, 0.0837, 0.3791], ["O", 0.8463, 0.2527, 0.8642], ["Ta", 0.6627, 0.1557, 0.5915], ["Al", 0.8278, 0.6971, 0.4042], ["O", 0.1441, 0.1087, 0.537], ["Ta", 0.2768, 0.8353, 0.3421], ["O", 0.8823, 0.4338, 0.3513], ["Al", 0.2441, 0.5095, 0.3129], ["O", 0.3006, 0.8393, 0.9271], ["O", 0.8762, 0.7455, 0.7544], ["Ta", 0.1385, 0.4908, 0.8115], ["O", 0.7022, 0.9542, 0.9538], ["O", 0.1806, 0.3569, 0.6934], ["O", 0.9352, 0.0191, 0.4273], ["Ta", 0.7714, 0.103, 0.8585], ["O", 0.1869, 0.6569, 0.8946], ["O", 0.6317, 0.4346, 0.4299], ["Ta", 0.8685, 0.589, 0.679], ["Ta", 0.1583, 0.7986, 0.0236], ["O", 0.8791, 0.962, 0.8262], ["Al", 0.3928, 0.9306, 0.0503], ["O", 0.4429, 0.88, 0.3525], ["O", 0.7991, 0.8192, 0.0768], ["O", 0.7617, 0.8277, 0.4827], ["O", 0.1338, 0.2076, 0.2674], ["O", 0.6049, 0.0076, 0.4563], ["Al", 0.7296, 0.4564, 0.3184], ["Ta", 0.4701, 0.0801, 0.3532], ["Ta", 0.5683, 0.7129, 0.6566], ["O", 0.8954, 0.2007, 0.2694], ["O", 0.7293, 0.6086, 0.2905], ["Ta", 0.079, 0.9546, 0.4816], ["O", 0.8711, 0.5802, 0.0855], ["O", 0.4884, 0.3978, 0.8517], ["Ta", 0.0129, 0.3523, 0.29], ["Ta", 0.8633, 0.4192, 0.9672], ["Ta", 0.3817, 0.6857, 0.8624], ["Ta", 0.6418, 0.9123, 0.1026], ["O", 0.427, 0.044, 0.9517], ["O", 0.6101, 0.1122, 0.766], ["O", 0.9196, 0.7242, 0.2868], ["O", 0.2766, 0.8801, 0.1491], ["O", 0.3824, 0.2047, 0.7652], ["O", 0.1169, 0.9006, 0.3167], ["O", 0.6861, 0.5784, 0.6574], ["O", 0.3833, 0.4836, 0.3954], ["O", 0.82, 0.4872, 0.7984], ["O", 0.868, 0.0921, 0.0224], ["Ta", 0.4829, 0.3733, 0.4483], ["Al", 0.002, 0.6189, 0.1869], ["O", 0.2558, 0.6718, 0.3277], ["O", 0.2599, 0.3958, 0.9102], ["Ta", 0.3814, 0.4385, 0.0268], ["O", 0.6633, 0.8145, 0.2432], ["O", 0.1089, 0.6922, 0.1198], ["O", 0.018, 0.2743, 0.4593], ["O", 0.5106, 0.8247, 0.0131], ["O", 0.0786, 0.4973, 0.2318], ["O", 0.661, 0.1857, 0.9841], ["O", 0.0297, 0.5447, 0.6968], ["O", 0.7719, 0.2069, 0.4924], ["O", 0.6906, 0.3399, 0.1994], ["O", 0.6944, 0.4435, 0.9517], ["O", 0.6699, 0.3123, 0.6921], ["O", 0.9078, 0.336, 0.105], ["O", 0.5522, 0.7299, 0.4916], ["O", 0.0235, 0.882, 0.9967], ["O", 0.9908, 0.8694, 0.5925], ["O", 0.5467, 0.625, 0.8189], ["Ta", 0.3547, 0.3584, 0.7111], ["Ta", 0.6325, 0.4646, 0.7841], ["O", 0.8743, 0.6183, 0.5186], ["O", 0.3141, 0.5391, 0.7579], ["O", 0.4691, 0.2401, 0.3087], ["Ta", 0.7719, 0.2006, 0.1417], ["O", 0.1626, 0.4073, 0.3971], ["Ta", 0.4923, 0.1735, 0.8988], ["Ta", 0.1863, 0.2291, 0.4336], ["O", 0.5187, 0.2006, 0.5143], ["Al", 0.9008, 0.1664, 0.4208], ["O", 0.3034, 0.4586, 0.1672], ["O", 0.411, 0.6026, 0.0043], ["O", 0.4903, 0.4332, 0.6336], ["O", 0.454, 0.2864, 0.0367], ["Al", 0.7848, 0.7054, 0.1774], ["O", 0.6716, 0.8389, 0.7047], ["O", 0.7899, 0.0493, 0.6614], ["O", 0.4905, 0.005, 0.1796], ["Ta", 0.8372, 0.8802, 0.6541], ["O", 0.4191, 0.7615, 0.7196]]}, "run_times": ["r²SCAN and HSE06 on the channel's crystal in our DFT code (8 atoms): 8 s on 16 vCPUs (Intel Xeon).", "melt, quench and vibrations of the glass with PET-MAD, 6 runs (96 atoms): 1,826 to 2,094 s each on 4 vCPUs (AMD EPYC).", "r²SCAN relaxation of the glass in our DFT code, 6 runs (96 atoms): 164 to 780 s each on 16 vCPUs (AMD EPYC).", "levels of the glass in our DFT code, once with HSE06 and twice with dielectric-dependent PBE0, 6 runs (96 atoms): 174 to 640 s each on 16 vCPUs (AMD EPYC, Intel Xeon).", "melt and quench of the insulator on the channel with PET-MAD, 10 runs (276 atoms): 611 to 3,280 s each on 16 vCPUs (AMD EPYC, Intel Xeon).", "r²SCAN relaxation of the stack in our DFT code, 10 runs (372 atoms): 207 to 531 s each on 16 vCPUs (AMD EPYC, Intel Xeon)."]}